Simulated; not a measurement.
{"formula": "FeAlTeO6", "space_group": "P-31c", "property": "magnetic ground state among collinear orders", "method": {"name": "r²SCAN+U (U = 2.5 eV on Fe)", "program": "dft", "known_error": "On oxides and halides with a U in our tests, it told rightly whether a magnet has a net moment or is an antiferromagnet in 158 of 184, missed measured ordered moments by 0.3 μB on average, and gave an order to 10 of 11 that really have none. Its competing phases and elements may have used one too. Put on one zero, their energies agreed within 0.13 meV per atom in nine of ten, but about one magnetic run in fifty ended in another state."}, "notes": ["The moments are spins alone, and a site's is that within a sphere whose radius is about 0.4 of its atom's shortest bond.", "The values with spin–orbit coupling rest on a further run, with no atom moved and the spins started along c. All the others leave it out.", "In our tests on oxides, the gap in r²SCAN with a U missed measured ones by 0.5 eV on average, and was about as often too wide as too narrow."], "caution": "Some of these results are doubtful; see the notes after them.", "structure": {"cell": {"a": 4.926, "c": 8.771}, "sites": [["Fe", "2b", 0, 0, 0], ["Al", "2c", "1/3", "2/3", 0.25], ["Te", "2d", "2/3", "1/3", 0.25], ["O", "12i", 0.0036, 0.3493, 0.1323]], "relaxed_in": "r²SCAN+U (U = 2.5 eV on Fe)", "starting_structure": "a calculated one from the Alexandria database"}, "values": {"magnetic_order": "antiferromagnetic", "kind_of_order_is_decided_in_this_method": true, "net_moment_μB_per_formula_unit": 0.0, "site_moments_μB": {"Fe": [4.11, -4.11], "O": [0.07, -0.07]}, "with_spin_orbit": {"sizes_of_spin_moments_μB": {"Fe": 4.1}}, "without_it_on_the_same_k_points": {"sizes_of_spin_moments_μB": {"Fe": 4.11}}, "list_of_orders": [{"order": "the ground state's order (spins opposed in all of the Fe–Fe pairs at 4.39 Å and none at 4.93 Å)", "energy_meV_per_magnetic_atom": -19.9}, {"order": "spins opposed in none of the Fe–Fe pairs at 4.39 Å and 2/3 at 4.93 Å", "energy_meV_per_magnetic_atom": -12.1}, {"order": "spins opposed in half of the Fe–Fe pairs at 4.39 Å and none at 4.93 Å", "energy_meV_per_magnetic_atom": -10.1}, {"order": "spins opposed in half of the Fe–Fe pairs at 4.39 Å and 2/3 at 4.93 Å", "energy_meV_per_magnetic_atom": -9.7}, {"order": "parallel spins", "energy_meV_per_magnetic_atom": 0}]}, "ground_state": {"method": "r²SCAN+U", "program": "dft", "energy_above_hull_meV_per_atom": 70}, "notes_on_the_results": {"notes": ["By their coarse meshes of k-points, the list's energies can be several meV off.", "Spins are opposed in all of the Fe–Fe pairs at 4.39 Å and in none at 4.93 Å. The spins form alternating (001) layers, 4.4 Å apart.", "This is the lowest state found from eight collinear starts. The list's distances and energies, per Fe, are from rougher runs with fewer k-points, on the structure relaxed from parallel spins. With the full k-points, and relaxed only where that promised a gain, this state lies 19.9 meV per Fe below parallel spins. Relaxing this order promised next to no gain, so its structure is the one to which the parallel start relaxed. The list leaves out further states, from −7.3 up."]}}